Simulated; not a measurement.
{"material": "amorphous Al₉₁Mg₉ oxide", "nominal_atomic_percent": {"Al": 37.07, "Mg": 3.67, "O": 59.27}, "how_its_cells_were_made": "The learned potential PET-MAD-S 1.6 cooled 6 melts of about 102 atoms (starting temperature 2900 to 3300 K) at 63 to 73 K/ps, with its pressure corrected to DFT's, to 45% of their starting temperature, and then to 300 K in a few ps. VASP, in r²SCAN+rVV10 without spin, then relaxed each glass's atoms and volume at 0 K. Springs kept the hot anions from pairing. So fast a quench leaves more disorder than a real glass has, and the composition may really crystallise or unmix.", "cells": 6, "density": {"method": "The volume that VASP's r²SCAN+rVV10 gave after the learned potential's quench.", "known_error": "It was 4% from the measured density (root mean square) in 45 oxide glasses and dense films.", "g_per_cm3": 3.17}, "thermal_conductivity": {"method": "Calculated by the harmonic theory of Allen and Feldman, in r²SCAN+rVV10 without spin, by our plane-wave PAW DFT code. That relaxed each cell's atoms again at its volume, to 0.003 eV/Å, and found its force constants by perturbation theory, at 500 eV and Γ. They were interpolated to 4×4×4 wavevectors, with the long-ranged forces of the Born charges. A mode's diffusivity sums its couplings to the others by the heat flux, and we gave that sum's delta function a Gaussian's standard deviation of 1.5 to 1.6 meV, which is four spacings of the lower half of the modes. The modes have Bose–Einstein statistics, and the structure is frozen at every temperature. Anharmonicity, the long free paths of sound waves, any electrons' heat and a film's interfaces are left out.", "known_error": "It usually reads low, and it failed its check on films. For about 55 bulk oxide glasses at room temperature, it gave a median 0.8 of the measured value, and 0.65 to 1.1 for eight in ten. About a quarter of those were measured as diffusivities, which we multiplied by our own heat capacities. For 19 oxide and nitride films the median was 0.8 too, but that range was 0.5 to 1.6, and it predicted the changes between one laboratory's films no better than assuming none. In–Zn and In–Ga–Zn oxides read 0.45 to 0.75, and no oxide of Hf or Zr could be checked. Other temperatures are nearly unchecked, and the cold values can be much lower still, as Si₃N₄'s was at 100 K.", "numerical_tests": "In tests on three to fourteen oxide cells each, other k-points, a higher cutoff or HSE06 moved the value at 300 K by under 2%. Twice the atoms moved Al₂O₃'s by 2%, and SiO₂'s by −1 ± 8%. VASP's force constants, with our own sum, agreed within 3% in two cells.", "cautions": ["Some of these results are doubtful; see the notes after them."], "at_300_k_w_per_m_k": 1.56, "its_standard_error_over_the_cells": 0.02, "by_cell_at_300_k_w_per_m_k": {"1": 1.53, "2": 1.53, "3": 1.62, "4": 1.54, "5": 1.57, "6": 1.58}, "thermal_diffusivity_at_300_k_mm2_per_s": 0.622, "by_temperature_w_per_m_k": {"100 K": 0.58, "150 K": 0.936, "200 K": 1.21, "250 K": 1.41, "300 K": 1.56, "400 K": 1.75, "500 K": 1.86, "600 K": 1.93}, "notes_on_the_results": {"cautions": ["In cells 1, 5 and 6, halving or doubling the Gaussian changes the value at 100 K by 11 to 12%."]}}, "minimum_thermal_conductivity": {"method": "Cahill and Pohl's formula, for comparison, with the speeds of sound from Voigt's averages of VASP's r²SCAN+rVV10 elastic constants. For those a learned potential proposed how the ions follow a strain.", "known_error": "For about 75 oxides and nitrides, the value at 300 K was a median 1.0 times the measured one, and 0.7 to 1.6 for eight in ten. Such cells' Young's moduli average about a fifth under the measured ones, so the speeds are probably a tenth low.", "longitudinal_and_transverse_speeds_km_per_s": [7.93, 4.37], "at_300_k_w_per_m_k": 1.4, "at_high_temperature_w_per_m_k": 1.9}, "thermodynamics": {"method": "Our harmonic sums over the same r²SCAN+rVV10 modes of our DFT code, at constant volume.", "known_error": "They weren't checked against measurements. They leave out anharmonicity, expansion, the glass transition and the configurational entropy.", "heat_capacity_j_per_g_k": {"100 K": 0.221, "150 K": 0.398, "200 K": 0.557, "250 K": 0.688, "300 K": 0.792, "400 K": 0.935, "500 K": 1.02, "600 K": 1.08}, "vibrational_entropy_at_300_k_j_per_k_and_mole_of_atoms": 13.1, "zero_point_energy_mev_per_atom": 90.1}, "vibrations": {"method": "Our sums over the same harmonic r²SCAN+rVV10 modes and Allen–Feldman diffusivities of our DFT code, with the cells pooled. A participation ratio is 1 where all atoms share a mode's energy equally.", "known_error": "They weren't checked against measurements. In four cells of various glasses, VASP's wavenumbers agreed within about 5 cm⁻¹ (root mean square). So small a cell describes the lowest band poorly, and overstates a localised mode's participation ratio.", "columns": ["per cent of the modes", "their mean diffusivity in mm²/s", "per cent of the conductivity at 300 K", "their mean participation ratio at Γ", "per cent of the infrared intensity at Γ, by the Born charges of every cell"], "by_wavenumber_per_cm": {"0 to 100": [2.0, 1.553, 7.6, 0.32, 0.4], "100 to 200": [10.4, 0.816, 20.1, 0.49, 2.2], "200 to 300": [14.6, 0.721, 23.2, 0.5, 5.0], "300 to 400": [14.8, 0.673, 19.7, 0.51, 10.1], "400 to 500": [12.8, 0.583, 12.8, 0.48, 12.4], "500 to 600": [11.8, 0.444, 7.6, 0.43, 14.0], "600 to 700": [11.6, 0.317, 4.3, 0.38, 22.9], "700 to 800": [10.2, 0.273, 2.6, 0.31, 19.1], "800 to 900": [7.8, 0.274, 1.6, 0.24, 9.9], "900 to 1000": [3.7, 0.256, 0.5, 0.12, 3.6], "1000 to 1100": [0.4, 0.073, 0.0, 0.03, 0.4]}}, "dielectric_response": {"method": "Perturbation theory in r²SCAN+rVV10 by our DFT code, on a shifted 2×2×2 mesh, with the ions' part from the harmonic modes at Γ. One soft mode can dominate that part in a cell, so these are medians over every cell.", "known_error": "These weren't themselves checked against measurements. In 356 oxide cells both constants were a median 2% above those of a method in VASP, whose static constant erred by about 25% against measured oxides. That one was 1.6 to 1.8 times too high for five of nine films with much La or Zr, and only 0.4 to 0.6 of the four highest measured constants, those of Nb₂O₅, SrTa₂O₆, LaLuO₃ and a bismuth borate.", "electronic_dielectric_constant": 2.82, "static_dielectric_constant": 9.36, "mean_born_charges_e": {"Al": 2.74, "Mg": 2.02, "O": -1.84}}, "run_times": ["r²SCAN+rVV10 relaxation, perturbation theory with a field and Allen–Feldman sums in our DFT code, 6 runs (98 to 103 atoms): 269 to 380 s each on 16 vCPUs (AMD EPYC)."]}